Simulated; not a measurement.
{"formula": "LiZnSb", "space_group": "F-43m", "property": "large polarons", "method": {"name": "r²SCAN, by Fröhlich's model and Feynman's solution of it, from the band masses, the Born charges and the vibrations at Γ", "program": "dft", "known_error": "In our tests on six simple semiconductors and halides, the electrons' coupling lay within 20% of the value that follows from measurements in five (listed by Devreese, arXiv:cond-mat/0004497) and was half of it in CuCl (whose measured phonon we took from memory), and holes, edges of d or f bands and compounds of Pb, Bi or Po weren't tested."}, "notes": ["Spin–orbit coupling is left out. Where an edge is made of the levels of Sb, other than s levels, it can change that carrier's mass severalfold, and the other values change with the mass.", "Masses are in electron masses, at the polar phonons' energy from each band edge, and α is the Fröhlich coupling. The model leaves out short-range forces, which can trap a carrier whatever its α.", "The remaining notes are on the crystal's structure and ground state.", "The gap in r²SCAN is typically 20 to 30% too narrow, by our tests.", "With spin–orbit coupling a gap in r²SCAN is usually too narrow, so it needn't be nearer the real one than the gap without."], "caution": "Some of these results are doubtful; see the notes after them.", "structure": {"cell": {"a": 6.344}, "sites": [["Li", "4a", 0, 0, 0], ["Zn", "4b", 0.5, 0.5, 0.5], ["Sb", "4c", 0.25, 0.25, 0.25]], "relaxed_in": "r²SCAN", "starting_structure": "a calculated one from the Materials Cloud three-dimensional crystals database, as copied in the data set Massive Atomic Diversity"}, "values": {"electron_frohlich_coupling": null, "electron_polaron_binding_meV": null, "electron_polaron_mass_m_e": null, "hole_frohlich_coupling": 0.303, "hole_polaron_binding_meV": 8.6, "hole_polaron_mass_m_e": 0.29, "mean_longitudinal_polar_phonon_meV": 28}, "ground_state": {"method": "r²SCAN", "program": "dft", "energy_above_hull_meV_per_atom": 10, "magnetic_order": "none"}, "notes_on_the_results": {"notes": ["ε∞ is 12.46 and ε₀ is 18.2, and 1/ε∞ − 1/ε₀, as a mean over directions, is 0.0252. The longitudinal polar modes that screen most lie between 21 and 39 meV.", "Electrons, at X: the conductivity mass is 0.33, and α uses ⟨√m⟩² = 0.37. Summed over the polar modes, α is 0.34, and with a mean phonon of 28 meV the length √(ħ/2mω) is 19.1 Å. The polaron is bound by 9.6 meV, and its mass is 0.35. With the band's anisotropy, the coupling is taken to add to the polaron's mass as α = 0.39 would in a round band. By direction and band, the masses run from about 0.23 to 1.1 or more, so one mass stands for them only roughly. None of these numbers for the electrons counts as a value, since in r²SCAN another valley at Γ, or a flat stretch of the band, lies within 0.05 eV of their edge, and the model leaves that out.", "Holes, at Γ: the conductivity mass is 0.27, and α uses ⟨√m⟩² = 0.30, over 3 bands. Summed over the polar modes, α is 0.30, and with a mean phonon of 28 meV the length √(ħ/2mω) is 21.3 Å. The polaron is bound by 8.6 meV, and its mass is 0.29. With the band's anisotropy, the coupling is taken to add to the polaron's mass as α = 0.34 would in a round band. By direction and band, the masses run from about 0.058 to 1.6 or more, so one mass stands for them only roughly.", "With so narrow a calculated gap, ε∞ and a light band's mass can be far off, and the polarons' values with them.", "The remaining notes are on the crystal's structure and ground state.", "The crystal lies 10 meV per atom above another structure of this formula, one from Alexandria in space group F-43m too but with its atoms arranged differently.", "Another structure of this formula, one from the Materials Project in space group P6_3mc, lies 6 meV per atom below the crystal."]}, "run_times": {"this_property": ["r²SCAN DFPT Γ-point phonons, permittivity and Born charges with their ground state (3 atoms, 7×7×7 k-mesh, 13×13×13 k-mesh for the density and further k-points of its own for the field's response): 19 s on 4 vCPUs (AMD EPYC 9R45).", "r²SCAN single point with band energies, 5 runs (3 atoms, 5×5×5 k-mesh): from 3 s (bands at 12 k-points) to 5 s (bands at 49 k-points) on 4 vCPUs (Intel Xeon), summing to 20 s.", "Together these used 2.6 vCPU-minutes."]}}